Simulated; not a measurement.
{"material": "amorphous Al₀.₇La₀.₃O₁.₅ on 4H-SiC", "family": "amorphous insulators on GaN and silicon carbide", "design": {"channel": "4H-SiC", "host": "Al", "guest": "La", "share": 0.3, "nitrogen": 0}, "what": "one periodic stack of amorphous Al₀.₇La₀.₃O₁.₅ and 4H-SiC(0001), with two interfaces", "formula": "Al28La12C120H24O72Si120", "method": "Quenched from the melt with the learned potential PET-MAD, and partly relaxed in r²SCAN with the channel's inner planes held. The barriers use this stack's line-up, HSE06 edges for the channel, and dielectric-dependent PBE0 edges for the vibrating glass. The channel is two mirrored halves, whose backs are capped with hydrogen and face each other across a gap.", "check_against_measurements": {"summary": "Barriers for holes were compared with 18 photoemission values from three groups, mostly of simple oxides on GaN. A change of insulator within one group's values was 0.63 eV off, against 1.03 eV for predicting no change, but among the metal oxides alone it was hardly better than predicting no change. Barriers for electrons failed the same check (1.6 eV off, no better than no change), and oxynitrides, the interface's own dipole and the other properties are unchecked.", "properties": {"barrier for holes": {"bar": "missed, with an error in a change of 0.63 eV, where 0.5 was allowed and predicting no change gives 1.03", "least_change_taken_as_resolved": "0.65 eV"}}, "failed": {"barrier for electrons": "an error in a change of 1.63 eV, against a bar of 0.50 and 1.60 for predicting no change"}}, "known_limit": "Against 12 measured cases on GaN and SiC, ten of this method's conduction edges were within about 0.8 eV, as often high as low. MgO's was about 3 eV too low, and that of an oxide of Al and Ti 1.5 eV too high. So a change in the barrier for electrons between insulators was no better than predicting none.", "caveats": ["By our own rule, a cell is partly crystallised if its cations' strongest Bragg peak is over half a perfect crystal's. Glassy ones have 0.15 to 0.4 of it, and some lie between.", "The hybrid's gaps of these glasses can miss those of real films by about 2 eV either way. Silica's is 9.9 eV against a measured 8.9 (Afanas'ev and Stesmans, 2000), and MgO's barriers on GaN are 2.3 eV for holes and 0.1 for electrons, against a measured 1.2 and 2.8 (Supardan and colleagues, 2019)."], "against_photoemission": "This very pair wasn't compared. In the check's Al₂O₃ on 4H-SiC, the insulator's conduction edge over the channel's valence edge is 0.82 eV below one group's measured value, and the barrier for holes is 0.71 eV above one group's measured value. This design may miss by another amount.", "quench_ps": 13.8, "partly_crystallised": false, "strongest_bragg_peak_of_the_cations": 0.215, "barriers_ev": {"electrons": 1.138, "holes": 2.21}, "r2scan_gap_at_one_k_point_ev": 2.472, "largest_force_left_ev_angstrom": 0.087, "structure_from_learned_potential": {"lattice_angstrom": [[9.228, 5.328, 0.0], [-9.228, 5.328, 0.0], [0.0, 0.0, 45.256]], "sites_fractional": [["Si", 0.0017, 0.5118, 0.6055], ["Si", 0.1686, 0.8369, 0.6029], ["Si", 0.0049, 0.0067, 0.6044], ["Si", 0.1693, 0.3356, 0.607], ["Si", 0.3328, 0.672, 0.6067], ["Si", 0.3355, 0.1694, 0.6042], ["Si", 0.5015, 0.5053, 0.6063], ["Si", 0.6653, 0.8337, 0.606], ["Si", 0.4983, 0.0045, 0.6052], ["Si", 0.6722, 0.3418, 0.6054], ["Si", 0.835, 0.6757, 0.6035], ["Si", 0.8308, 0.1695, 0.6076], ["C", 0.1685, 0.6708, 0.5907], ["C", 0.3339, 0.0035, 0.5904], ["C", 0.1697, 0.1715, 0.5908], ["C", 0.3337, 0.5044, 0.5929], ["C", 0.5009, 0.8376, 0.5924], ["C", 0.5024, 0.3376, 0.5925], ["C", 0.6671, 0.6706, 0.5909], ["C", 0.834, 0.0037, 0.5932], ["C", 0.6671, 0.1713, 0.5922], ["C", 0.8349, 0.5076, 0.591], ["C", 0.0023, 0.8388, 0.5908], ["C", 0.0, 0.3385, 0.5943], ["Si", 0.1671, 0.6668, 0.5494], ["Si", 0.3336, 0.0005, 0.5491], ["Si", 0.1672, 0.1677, 0.5495], ["Si", 0.3332, 0.5007, 0.5506], ["Si", 0.5, 0.8337, 0.5503], ["Si", 0.5004, 0.3341, 0.5501], ["Si", 0.6663, 0.6672, 0.5496], ["Si", 0.8331, 0.0008, 0.5505], ["Si", 0.6668, 0.1674, 0.5502], ["Si", 0.8334, 0.501, 0.5495], ["Si", 0.0003, 0.8342, 0.5492], ["Si", 1.0, 0.3342, 0.551], ["C", 0.1667, 0.5, 0.5361], ["C", 0.3333, 0.8333, 0.5361], ["C", 0.1667, 1.0, 0.5361], ["C", 0.3333, 0.3333, 0.5361], ["C", 0.5, 0.6667, 0.5361], ["C", 0.5, 0.1667, 0.5361], ["C", 0.6667, 0.5, 0.5361], ["C", 0.8333, 0.8333, 0.5361], ["C", 0.6667, 1.0, 0.5361], ["C", 0.8333, 0.3333, 0.5361], ["C", 0.0, 0.6667, 0.5361], ["C", 0.0, 0.1667, 0.5361], ["Si", 0.1667, 0.5, 0.4943], ["Si", 0.3333, 0.8333, 0.4943], ["Si", 0.1667, 1.0, 0.4943], ["Si", 0.3333, 0.3333, 0.4943], ["Si", 0.5, 0.6667, 0.4943], ["Si", 0.5, 0.1667, 0.4943], ["Si", 0.6667, 0.5, 0.4943], ["Si", 0.8333, 0.8333, 0.4943], ["Si", 0.6667, 1.0, 0.4943], ["Si", 0.8333, 0.3333, 0.4943], ["Si", 0.0, 0.6667, 0.4943], ["Si", 0.0, 0.1667, 0.4943], ["C", 0.1667, 0.6667, 0.4803], ["C", 0.3333, 0.0, 0.4803], ["C", 0.1667, 0.1667, 0.4803], ["C", 0.3333, 0.5, 0.4803], ["C", 0.5, 0.8333, 0.4803], ["C", 0.5, 0.3333, 0.4803], ["C", 0.6667, 0.6667, 0.4803], ["C", 0.8333, 0.0, 0.4803], ["C", 0.6667, 0.1667, 0.4803], ["C", 0.8333, 0.5, 0.4803], ["C", 0.0, 0.8333, 0.4803], ["C", 0.0, 0.3333, 0.4803], ["Si", 0.1667, 0.6667, 0.4386], ["Si", 0.3333, 0.0, 0.4386], ["Si", 0.1667, 0.1667, 0.4386], ["Si", 0.3333, 0.5, 0.4386], ["Si", 0.5, 0.8333, 0.4386], ["Si", 0.5, 0.3333, 0.4386], ["Si", 0.6667, 0.6667, 0.4386], ["Si", 0.8333, 0.0, 0.4386], ["Si", 0.6667, 0.1667, 0.4386], ["Si", 0.8333, 0.5, 0.4386], ["Si", 0.0, 0.8333, 0.4386], ["Si", 0.0, 0.3333, 0.4386], ["C", 1.0, 0.5, 0.4248], ["C", 0.1667, 0.8333, 0.4248], ["C", 0.0, 0.0, 0.4248], ["C", 0.1667, 0.3333, 0.4248], ["C", 0.3333, 0.6667, 0.4248], ["C", 0.3333, 0.1667, 0.4248], ["C", 0.5, 0.5, 0.4248], ["C", 0.6667, 0.8333, 0.4248], ["C", 0.5, 1.0, 0.4248], ["C", 0.6667, 0.3333, 0.4248], ["C", 0.8333, 0.6667, 0.4248], ["C", 0.8333, 0.1667, 0.4248], ["Si", 1.0, 0.5, 0.383], ["Si", 0.1667, 0.8333, 0.383], ["Si", 0.0, 0.0, 0.383], ["Si", 0.1667, 0.3333, 0.383], ["Si", 0.3333, 0.6667, 0.383], ["Si", 0.3333, 0.1667, 0.383], ["Si", 0.5, 0.5, 0.383], ["Si", 0.6667, 0.8333, 0.383], ["Si", 0.5, 1.0, 0.383], ["Si", 0.6667, 0.3333, 0.383], ["Si", 0.8333, 0.6667, 0.383], ["Si", 0.8333, 0.1667, 0.383], ["C", 0.1667, 0.6667, 0.3691], ["C", 0.3333, 0.0, 0.3691], ["C", 0.1667, 0.1667, 0.3691], ["C", 0.3333, 0.5, 0.3691], ["C", 0.5, 0.8333, 0.3691], ["C", 0.5, 0.3333, 0.3691], ["C", 0.6667, 0.6667, 0.3691], ["C", 0.8333, 0.0, 0.3691], ["C", 0.6667, 0.1667, 0.3691], ["C", 0.8333, 0.5, 0.3691], ["C", 0.0, 0.8333, 0.3691], ["C", 0.0, 0.3333, 0.3691], ["H", 0.1667, 0.6667, 0.3454], ["H", 0.3333, 0.0, 0.3454], ["H", 0.1667, 0.1667, 0.3454], ["H", 0.3333, 0.5, 0.3454], ["H", 0.5, 0.8333, 0.3454], ["H", 0.5, 0.3333, 0.3454], ["H", 0.6667, 0.6667, 0.3454], ["H", 0.8333, 0.0, 0.3454], ["H", 0.6667, 0.1667, 0.3454], ["H", 0.8333, 0.5, 0.3454], ["H", 0.0, 0.8333, 0.3454], ["H", 0.0, 0.3333, 0.3454], ["Si", 0.9974, 0.4977, 0.9982], ["Si", 0.1637, 0.8364, 0.9981], ["Si", 0.0003, 0.0044, 0.9985], ["Si", 0.1659, 0.3376, 0.9972], ["Si", 0.3312, 0.6726, 0.0003], ["Si", 0.336, 0.1688, 0.0], ["Si", 0.4968, 0.496, 0.0004], ["Si", 0.6678, 0.836, 0.0016], ["Si", 0.5007, 0.0025, 0.0015], ["Si", 0.6676, 0.3344, 0.0012], ["Si", 0.8343, 0.6672, 0.0014], ["Si", 0.8321, 0.1665, 0.9996], ["C", 0.1611, 0.6671, 0.0127], ["C", 0.3319, 0.0001, 0.0136], ["C", 0.1684, 0.1715, 0.0121], ["C", 0.3321, 0.5024, 0.0128], ["C", 0.5003, 0.8355, 0.0148], ["C", 0.5012, 0.3339, 0.0147], ["C", 0.6648, 0.6658, 0.0134], ["C", 0.8344, 0.0023, 0.0142], ["C", 0.6676, 0.169, 0.0144], ["C", 0.8346, 0.5, 0.014], ["C", 0.9992, 0.8368, 0.0135], ["C", 0.9996, 0.334, 0.0125], ["Si", 0.165, 0.6665, 0.0551], ["Si", 0.3327, 0.9997, 0.0555], ["Si", 0.1668, 0.1678, 0.0548], ["Si", 0.3326, 0.4999, 0.0551], ["Si", 0.5, 0.8336, 0.0561], ["Si", 0.5, 0.3332, 0.0561], ["Si", 0.6662, 0.6665, 0.0557], ["Si", 0.8339, 0.0006, 0.0557], ["Si", 0.667, 0.1671, 0.056], ["Si", 0.8342, 0.4999, 0.0558], ["Si", 0.0003, 0.8344, 0.0553], ["Si", 0.0003, 0.3336, 0.055], ["C", 0.1667, 0.5, 0.0694], ["C", 0.3333, 0.8333, 0.0694], ["C", 0.1667, 1.0, 0.0694], ["C", 0.3333, 0.3333, 0.0694], ["C", 0.5, 0.6667, 0.0694], ["C", 0.5, 0.1667, 0.0694], ["C", 0.6667, 0.5, 0.0694], ["C", 0.8333, 0.8333, 0.0694], ["C", 0.6667, 1.0, 0.0694], ["C", 0.8333, 0.3333, 0.0694], ["C", 0.0, 0.6667, 0.0694], ["C", 0.0, 0.1667, 0.0694], ["Si", 0.1667, 0.5, 0.1113], ["Si", 0.3333, 0.8333, 0.1113], ["Si", 0.1667, 1.0, 0.1113], ["Si", 0.3333, 0.3333, 0.1113], ["Si", 0.5, 0.6667, 0.1113], ["Si", 0.5, 0.1667, 0.1113], ["Si", 0.6667, 0.5, 0.1113], ["Si", 0.8333, 0.8333, 0.1113], ["Si", 0.6667, 1.0, 0.1113], ["Si", 0.8333, 0.3333, 0.1113], ["Si", 0.0, 0.6667, 0.1113], ["Si", 0.0, 0.1667, 0.1113], ["C", 0.1667, 0.6667, 0.1252], ["C", 0.3333, 0.0, 0.1252], ["C", 0.1667, 0.1667, 0.1252], ["C", 0.3333, 0.5, 0.1252], ["C", 0.5, 0.8333, 0.1252], ["C", 0.5, 0.3333, 0.1252], ["C", 0.6667, 0.6667, 0.1252], ["C", 0.8333, 0.0, 0.1252], ["C", 0.6667, 0.1667, 0.1252], ["C", 0.8333, 0.5, 0.1252], ["C", 0.0, 0.8333, 0.1252], ["C", 0.0, 0.3333, 0.1252], ["Si", 0.1667, 0.6667, 0.1669], ["Si", 0.3333, 0.0, 0.1669], ["Si", 0.1667, 0.1667, 0.1669], ["Si", 0.3333, 0.5, 0.1669], ["Si", 0.5, 0.8333, 0.1669], ["Si", 0.5, 0.3333, 0.1669], ["Si", 0.6667, 0.6667, 0.1669], ["Si", 0.8333, 0.0, 0.1669], ["Si", 0.6667, 0.1667, 0.1669], ["Si", 0.8333, 0.5, 0.1669], ["Si", 0.0, 0.8333, 0.1669], ["Si", 0.0, 0.3333, 0.1669], ["C", 1.0, 0.5, 0.1807], ["C", 0.1667, 0.8333, 0.1807], ["C", 0.0, 0.0, 0.1807], ["C", 0.1667, 0.3333, 0.1807], ["C", 0.3333, 0.6667, 0.1807], ["C", 0.3333, 0.1667, 0.1807], ["C", 0.5, 0.5, 0.1807], ["C", 0.6667, 0.8333, 0.1807], ["C", 0.5, 1.0, 0.1807], ["C", 0.6667, 0.3333, 0.1807], ["C", 0.8333, 0.6667, 0.1807], ["C", 0.8333, 0.1667, 0.1807], ["Si", 1.0, 0.5, 0.2225], ["Si", 0.1667, 0.8333, 0.2225], ["Si", 0.0, 0.0, 0.2225], ["Si", 0.1667, 0.3333, 0.2225], ["Si", 0.3333, 0.6667, 0.2225], ["Si", 0.3333, 0.1667, 0.2225], ["Si", 0.5, 0.5, 0.2225], ["Si", 0.6667, 0.8333, 0.2225], ["Si", 0.5, 1.0, 0.2225], ["Si", 0.6667, 0.3333, 0.2225], ["Si", 0.8333, 0.6667, 0.2225], ["Si", 0.8333, 0.1667, 0.2225], ["C", 0.1667, 0.6667, 0.2365], ["C", 0.3333, 0.0, 0.2365], ["C", 0.1667, 0.1667, 0.2365], ["C", 0.3333, 0.5, 0.2365], ["C", 0.5, 0.8333, 0.2365], ["C", 0.5, 0.3333, 0.2365], ["C", 0.6667, 0.6667, 0.2365], ["C", 0.8333, 0.0, 0.2365], ["C", 0.6667, 0.1667, 0.2365], ["C", 0.8333, 0.5, 0.2365], ["C", 0.0, 0.8333, 0.2365], ["C", 0.0, 0.3333, 0.2365], ["H", 0.1667, 0.6667, 0.2601], ["H", 0.3333, 0.0, 0.2601], ["H", 0.1667, 0.1667, 0.2601], ["H", 0.3333, 0.5, 0.2601], ["H", 0.5, 0.8333, 0.2601], ["H", 0.5, 0.3333, 0.2601], ["H", 0.6667, 0.6667, 0.2601], ["H", 0.8333, 0.0, 0.2601], ["H", 0.6667, 0.1667, 0.2601], ["H", 0.8333, 0.5, 0.2601], ["H", 0.0, 0.8333, 0.2601], ["H", 0.0, 0.3333, 0.2601], ["La", 0.341, 0.9788, 0.9275], ["La", 0.9313, 0.8339, 0.9278], ["O", 0.7048, 0.3631, 0.6417], ["O", 0.0268, 0.0105, 0.6407], ["Al", 0.8758, 0.2338, 0.8766], ["O", 0.5174, 0.518, 0.6417], ["O", 0.9479, 0.0052, 0.8145], ["O", 0.7266, 0.9459, 0.7412], ["Al", 0.8971, 0.5484, 0.8771], ["Al", 0.1746, 0.6859, 0.6634], ["Al", 0.1372, 0.3197, 0.8376], ["O", 0.5678, 0.6725, 0.6975], ["La", 0.3003, 0.4782, 0.7093], ["Al", 0.9893, 0.5479, 0.7775], ["Al", 0.3237, 0.8689, 0.7284], ["O", 0.9981, 0.0081, 0.9627], ["O", 0.31, 0.4853, 0.7629], ["O", 0.3606, 0.1823, 0.9641], ["La", 0.5761, 0.9034, 0.6837], ["O", 0.1669, 0.8823, 0.7343], ["O", 0.3321, 0.7121, 0.7337], ["O", 0.6682, 0.8465, 0.965], ["O", 0.984, 0.274, 0.9081], ["O", 0.188, 0.2502, 0.8058], ["Al", 0.998, 0.4548, 0.7121], ["O", 0.6888, 0.7496, 0.8998], ["O", 0.1718, 0.6479, 0.7882], ["O", 0.5646, 0.4645, 0.7406], ["O", 0.7104, 0.8374, 0.8439], ["O", 0.5165, 0.0078, 0.9652], ["O", 0.6728, 0.3475, 0.964], ["O", 0.2304, 0.503, 0.8441], ["Al", 0.7982, 0.0194, 0.8303], ["O", 0.8472, 0.3984, 0.689], ["O", 0.8269, 0.3646, 0.8712], ["O", 0.9751, 0.5689, 0.7386], ["O", 0.808, 0.1619, 0.6438], ["O", 0.9171, 0.3624, 0.7818], ["O", 0.3484, 0.1812, 0.7439], ["Al", 0.8563, 0.9103, 0.7252], ["O", 0.4798, 0.0081, 0.6412], ["La", 0.4222, 0.3665, 0.782], ["Al", 0.1957, 0.0864, 0.7209], ["Al", 0.6004, 0.942, 0.7693], ["O", 0.6591, 0.4838, 0.9211], ["O", 0.4286, 0.2217, 0.9127], ["O", 0.9371, 0.6049, 0.9135], ["La", 0.2561, 0.7754, 0.833], ["O", 0.1445, 0.9853, 0.9064], ["O", 0.8379, 0.738, 0.7354], ["La", 0.2108, 0.2213, 0.9107], ["La", 0.4746, 0.6584, 0.9344], ["O", 0.4327, 0.7582, 0.8719], ["O", 0.2314, 0.2431, 0.6969], ["Al", 0.3268, 0.5688, 0.8767], ["O", 0.4932, 0.9937, 0.7456], ["O", 0.037, 0.6699, 0.8536], ["O", 0.8671, 0.5748, 0.7982], ["Al", 0.3197, 0.992, 0.6605], ["La", 0.8855, 0.7558, 0.8277], ["Al", 0.7378, 0.2481, 0.6657], ["Al", 0.5174, 0.3375, 0.9436], ["O", 0.167, 0.9436, 0.8253], ["O", 0.3284, 0.8703, 0.6877], ["O", 0.1734, 0.8394, 0.64], ["O", 0.1618, 0.1939, 0.8597], ["O", 0.7111, 0.5519, 0.6852], ["O", 0.8406, 0.6932, 0.6409], ["Al", 0.6674, 0.0019, 0.949], ["O", 0.1711, 0.0016, 0.6826], ["O", 0.9996, 0.7104, 0.685], ["O", 0.2269, 0.5303, 0.9105], ["O", 0.1481, 0.5586, 0.6903], ["O", 0.6557, 0.8127, 0.6422], ["O", 0.4901, 0.4757, 0.964], ["Al", 0.3235, 0.653, 0.7701], ["O", 0.5963, 0.9323, 0.9148], ["O", 0.5774, 0.275, 0.7865], ["O", 0.7328, 0.0595, 0.8656], ["Al", 0.185, 0.1709, 0.6611], ["O", 0.0027, 0.5513, 0.6412], ["Al", 0.6291, 0.5638, 0.8893], ["O", 0.748, 0.5666, 0.8623], ["Al", 0.8498, 0.5412, 0.6651], ["O", 0.4695, 0.791, 0.789], ["O", 0.7246, 0.0622, 0.7974], ["O", 0.8164, 0.1543, 0.9636], ["Al", 0.0776, 0.4179, 0.9347], ["O", 0.1752, 0.3124, 0.6424], ["Al", 0.1296, 0.0831, 0.8274], ["La", 0.5896, 0.2472, 0.7355], ["O", 0.9477, 0.2406, 0.8388], ["O", 0.4395, 0.4968, 0.887], ["Al", 0.9883, 0.863, 0.6667], ["O", 0.8365, 0.6533, 0.9653], ["O", 0.0269, 0.0419, 0.7368], ["O", 0.3278, 0.1521, 0.6412], ["O", 0.0378, 0.333, 0.7277], ["Al", 0.9986, 0.7335, 0.7248], ["Al", 0.6312, 0.8666, 0.8784], ["Al", 0.8202, 0.5063, 0.9432], ["O", 0.6153, 0.1332, 0.6914], ["Al", 0.6547, 0.6601, 0.6626], ["O", 0.8518, 0.877, 0.6869], ["Al", 0.6694, 0.6068, 0.7184], ["La", 0.7528, 0.3152, 0.8183], ["O", 0.162, 0.8489, 0.9623], ["La", 0.9825, 0.1948, 0.7692], ["O", 0.1603, 0.3511, 0.9605], ["O", 0.9769, 0.4784, 0.9602], ["O", 0.3183, 0.6832, 0.6424], ["O", 0.33, 0.6869, 0.9649]]}, "structure_after_r2scan": {"lattice_angstrom": [[9.228, 5.328, 0.0], [-9.228, 5.328, 0.0], [0.0, 0.0, 45.256]], "sites_fractional": [["Si", 0.0006, 0.5071, 0.6052], ["Si", 0.167, 0.8333, 0.6028], ["Si", 0.0032, 0.0029, 0.6044], ["Si", 0.1691, 0.3322, 0.6075], ["Si", 0.3319, 0.6692, 0.6071], ["Si", 0.3344, 0.1662, 0.6046], ["Si", 0.5023, 0.5037, 0.6071], ["Si", 0.6649, 0.8309, 0.6065], ["Si", 0.4976, 0.0017, 0.6054], ["Si", 0.671, 0.3375, 0.6054], ["Si", 0.8342, 0.6716, 0.6033], ["Si", 0.8302, 0.1659, 0.6075], ["C", 0.1676, 0.6677, 0.5907], ["C", 0.333, 0.0007, 0.5905], ["C", 0.1687, 0.1684, 0.5911], ["C", 0.3336, 0.5018, 0.5934], ["C", 0.5004, 0.8351, 0.5927], ["C", 0.5015, 0.335, 0.593], ["C", 0.6669, 0.6682, 0.591], ["C", 0.8333, 0.0007, 0.5931], ["C", 0.6662, 0.1681, 0.592], ["C", 0.8336, 0.5037, 0.591], ["C", 0.0012, 0.8358, 0.5907], ["C", 0.0002, 0.3353, 0.5943], ["Si", 0.1671, 0.6664, 0.5495], ["Si", 0.3334, 0.0001, 0.5493], ["Si", 0.1672, 0.1672, 0.5497], ["Si", 0.3332, 0.5003, 0.5509], ["Si", 0.5001, 0.8334, 0.5505], ["Si", 0.5002, 0.3337, 0.5504], ["Si", 0.6662, 0.6668, 0.5498], ["Si", 0.8329, 0.0001, 0.5505], ["Si", 0.6665, 0.1667, 0.5502], ["Si", 0.8331, 0.5004, 0.5495], ["Si", 0.0001, 0.8337, 0.5492], ["Si", 0.0002, 0.3336, 0.551], ["C", 0.1667, 0.5, 0.5361], ["C", 0.3333, 0.8333, 0.5361], ["C", 0.1667, 1.0, 0.5361], ["C", 0.3333, 0.3333, 0.5361], ["C", 0.5, 0.6667, 0.5361], ["C", 0.5, 0.1667, 0.5361], ["C", 0.6667, 0.5, 0.5361], ["C", 0.8333, 0.8333, 0.5361], ["C", 0.6667, 1.0, 0.5361], ["C", 0.8333, 0.3333, 0.5361], ["C", 0.0, 0.6667, 0.5361], ["C", 0.0, 0.1667, 0.5361], ["Si", 0.1667, 0.5, 0.4943], ["Si", 0.3333, 0.8333, 0.4943], ["Si", 0.1667, 1.0, 0.4943], ["Si", 0.3333, 0.3333, 0.4943], ["Si", 0.5, 0.6667, 0.4943], ["Si", 0.5, 0.1667, 0.4943], ["Si", 0.6667, 0.5, 0.4943], ["Si", 0.8333, 0.8333, 0.4943], ["Si", 0.6667, 1.0, 0.4943], ["Si", 0.8333, 0.3333, 0.4943], ["Si", 0.0, 0.6667, 0.4943], ["Si", 0.0, 0.1667, 0.4943], ["C", 0.1667, 0.6667, 0.4803], ["C", 0.3333, 0.0, 0.4803], ["C", 0.1667, 0.1667, 0.4803], ["C", 0.3333, 0.5, 0.4803], ["C", 0.5, 0.8333, 0.4803], ["C", 0.5, 0.3333, 0.4803], ["C", 0.6667, 0.6667, 0.4803], ["C", 0.8333, 0.0, 0.4803], ["C", 0.6667, 0.1667, 0.4803], ["C", 0.8333, 0.5, 0.4803], ["C", 0.0, 0.8333, 0.4803], ["C", 0.0, 0.3333, 0.4803], ["Si", 0.1667, 0.6667, 0.4386], ["Si", 0.3333, 0.0, 0.4386], ["Si", 0.1667, 0.1667, 0.4386], ["Si", 0.3333, 0.5, 0.4386], ["Si", 0.5, 0.8333, 0.4386], ["Si", 0.5, 0.3333, 0.4386], ["Si", 0.6667, 0.6667, 0.4386], ["Si", 0.8333, 0.0, 0.4386], ["Si", 0.6667, 0.1667, 0.4386], ["Si", 0.8333, 0.5, 0.4386], ["Si", 0.0, 0.8333, 0.4386], ["Si", 0.0, 0.3333, 0.4386], ["C", 1.0, 0.5, 0.4248], ["C", 0.1667, 0.8333, 0.4248], ["C", 0.0, 0.0, 0.4248], ["C", 0.1667, 0.3333, 0.4248], ["C", 0.3333, 0.6667, 0.4248], ["C", 0.3333, 0.1667, 0.4248], ["C", 0.5, 0.5, 0.4248], ["C", 0.6667, 0.8333, 0.4248], ["C", 0.5, 1.0, 0.4248], ["C", 0.6667, 0.3333, 0.4248], ["C", 0.8333, 0.6667, 0.4248], ["C", 0.8333, 0.1667, 0.4248], ["Si", 1.0, 0.5, 0.383], ["Si", 0.1667, 0.8333, 0.383], ["Si", 0.0, 0.0, 0.383], ["Si", 0.1667, 0.3333, 0.383], ["Si", 0.3333, 0.6667, 0.383], ["Si", 0.3333, 0.1667, 0.383], ["Si", 0.5, 0.5, 0.383], ["Si", 0.6667, 0.8333, 0.383], ["Si", 0.5, 1.0, 0.383], ["Si", 0.6667, 0.3333, 0.383], ["Si", 0.8333, 0.6667, 0.383], ["Si", 0.8333, 0.1667, 0.383], ["C", 0.1667, 0.6667, 0.3691], ["C", 0.3333, 0.0, 0.3691], ["C", 0.1667, 0.1667, 0.3691], ["C", 0.3333, 0.5, 0.3691], ["C", 0.5, 0.8333, 0.3691], ["C", 0.5, 0.3333, 0.3691], ["C", 0.6667, 0.6667, 0.3691], ["C", 0.8333, 0.0, 0.3691], ["C", 0.6667, 0.1667, 0.3691], ["C", 0.8333, 0.5, 0.3691], ["C", 0.0, 0.8333, 0.3691], ["C", 0.0, 0.3333, 0.3691], ["H", 0.1667, 0.6667, 0.3454], ["H", 0.3333, 0.0, 0.3454], ["H", 0.1667, 0.1667, 0.3454], ["H", 0.3333, 0.5, 0.3454], ["H", 0.5, 0.8333, 0.3454], ["H", 0.5, 0.3333, 0.3454], ["H", 0.6667, 0.6667, 0.3454], ["H", 0.8333, 0.0, 0.3454], ["H", 0.6667, 0.1667, 0.3454], ["H", 0.8333, 0.5, 0.3454], ["H", 0.0, 0.8333, 0.3454], ["H", 0.0, 0.3333, 0.3454], ["Si", 0.9973, 0.4931, 0.9985], ["Si", 0.1635, 0.8324, 0.9982], ["Si", 0.9991, 0.9997, 0.9986], ["Si", 0.1649, 0.3326, 0.9974], ["Si", 0.3307, 0.6685, 0.0003], ["Si", 0.3355, 0.1651, 0.0], ["Si", 0.4964, 0.4922, 0.0003], ["Si", 0.6673, 0.8323, 0.0016], ["Si", 0.5009, 0.9987, 0.0014], ["Si", 0.6671, 0.3306, 0.0016], ["Si", 0.8342, 0.6626, 0.0014], ["Si", 0.8311, 0.1623, 0.9996], ["C", 0.1612, 0.6635, 0.0127], ["C", 0.3321, 0.9968, 0.0135], ["C", 0.1677, 0.1673, 0.0122], ["C", 0.3316, 0.4987, 0.0128], ["C", 0.4997, 0.8319, 0.0148], ["C", 0.5006, 0.3306, 0.0148], ["C", 0.6649, 0.6624, 0.0133], ["C", 0.8339, 0.9988, 0.0143], ["C", 0.667, 0.1655, 0.0145], ["C", 0.8345, 0.4962, 0.0143], ["C", 0.9988, 0.8328, 0.0135], ["C", 0.999, 0.3298, 0.0127], ["Si", 0.1649, 0.6658, 0.055], ["Si", 0.3327, 0.9991, 0.0553], ["Si", 0.1667, 0.167, 0.0547], ["Si", 0.3326, 0.4993, 0.055], ["Si", 0.4998, 0.8331, 0.056], ["Si", 0.5, 0.3327, 0.056], ["Si", 0.6661, 0.6659, 0.0555], ["Si", 0.8338, 0.0001, 0.0556], ["Si", 0.6668, 0.1665, 0.0559], ["Si", 0.8342, 0.4992, 0.0558], ["Si", 0.0001, 0.8336, 0.0552], ["Si", 1.0, 0.3327, 0.055], ["C", 0.1667, 0.5, 0.0694], ["C", 0.3333, 0.8333, 0.0694], ["C", 0.1667, 1.0, 0.0694], ["C", 0.3333, 0.3333, 0.0694], ["C", 0.5, 0.6667, 0.0694], ["C", 0.5, 0.1667, 0.0694], ["C", 0.6667, 0.5, 0.0694], ["C", 0.8333, 0.8333, 0.0694], ["C", 0.6667, 1.0, 0.0694], ["C", 0.8333, 0.3333, 0.0694], ["C", 0.0, 0.6667, 0.0694], ["C", 0.0, 0.1667, 0.0694], ["Si", 0.1667, 0.5, 0.1113], ["Si", 0.3333, 0.8333, 0.1113], ["Si", 0.1667, 1.0, 0.1113], ["Si", 0.3333, 0.3333, 0.1113], ["Si", 0.5, 0.6667, 0.1113], ["Si", 0.5, 0.1667, 0.1113], ["Si", 0.6667, 0.5, 0.1113], ["Si", 0.8333, 0.8333, 0.1113], ["Si", 0.6667, 1.0, 0.1113], ["Si", 0.8333, 0.3333, 0.1113], ["Si", 0.0, 0.6667, 0.1113], ["Si", 0.0, 0.1667, 0.1113], ["C", 0.1667, 0.6667, 0.1252], ["C", 0.3333, 0.0, 0.1252], ["C", 0.1667, 0.1667, 0.1252], ["C", 0.3333, 0.5, 0.1252], ["C", 0.5, 0.8333, 0.1252], ["C", 0.5, 0.3333, 0.1252], ["C", 0.6667, 0.6667, 0.1252], ["C", 0.8333, 0.0, 0.1252], ["C", 0.6667, 0.1667, 0.1252], ["C", 0.8333, 0.5, 0.1252], ["C", 0.0, 0.8333, 0.1252], ["C", 0.0, 0.3333, 0.1252], ["Si", 0.1667, 0.6667, 0.1669], ["Si", 0.3333, 0.0, 0.1669], ["Si", 0.1667, 0.1667, 0.1669], ["Si", 0.3333, 0.5, 0.1669], ["Si", 0.5, 0.8333, 0.1669], ["Si", 0.5, 0.3333, 0.1669], ["Si", 0.6667, 0.6667, 0.1669], ["Si", 0.8333, 0.0, 0.1669], ["Si", 0.6667, 0.1667, 0.1669], ["Si", 0.8333, 0.5, 0.1669], ["Si", 0.0, 0.8333, 0.1669], ["Si", 0.0, 0.3333, 0.1669], ["C", 1.0, 0.5, 0.1807], ["C", 0.1667, 0.8333, 0.1807], ["C", 0.0, 0.0, 0.1807], ["C", 0.1667, 0.3333, 0.1807], ["C", 0.3333, 0.6667, 0.1807], ["C", 0.3333, 0.1667, 0.1807], ["C", 0.5, 0.5, 0.1807], ["C", 0.6667, 0.8333, 0.1807], ["C", 0.5, 1.0, 0.1807], ["C", 0.6667, 0.3333, 0.1807], ["C", 0.8333, 0.6667, 0.1807], ["C", 0.8333, 0.1667, 0.1807], ["Si", 1.0, 0.5, 0.2225], ["Si", 0.1667, 0.8333, 0.2225], ["Si", 0.0, 0.0, 0.2225], ["Si", 0.1667, 0.3333, 0.2225], ["Si", 0.3333, 0.6667, 0.2225], ["Si", 0.3333, 0.1667, 0.2225], ["Si", 0.5, 0.5, 0.2225], ["Si", 0.6667, 0.8333, 0.2225], ["Si", 0.5, 1.0, 0.2225], ["Si", 0.6667, 0.3333, 0.2225], ["Si", 0.8333, 0.6667, 0.2225], ["Si", 0.8333, 0.1667, 0.2225], ["C", 0.1667, 0.6667, 0.2365], ["C", 0.3333, 0.0, 0.2365], ["C", 0.1667, 0.1667, 0.2365], ["C", 0.3333, 0.5, 0.2365], ["C", 0.5, 0.8333, 0.2365], ["C", 0.5, 0.3333, 0.2365], ["C", 0.6667, 0.6667, 0.2365], ["C", 0.8333, 0.0, 0.2365], ["C", 0.6667, 0.1667, 0.2365], ["C", 0.8333, 0.5, 0.2365], ["C", 0.0, 0.8333, 0.2365], ["C", 0.0, 0.3333, 0.2365], ["H", 0.1667, 0.6667, 0.2601], ["H", 0.3333, 0.0, 0.2601], ["H", 0.1667, 0.1667, 0.2601], ["H", 0.3333, 0.5, 0.2601], ["H", 0.5, 0.8333, 0.2601], ["H", 0.5, 0.3333, 0.2601], ["H", 0.6667, 0.6667, 0.2601], ["H", 0.8333, 0.0, 0.2601], ["H", 0.6667, 0.1667, 0.2601], ["H", 0.8333, 0.5, 0.2601], ["H", 0.0, 0.8333, 0.2601], ["H", 0.0, 0.3333, 0.2601], ["La", 0.3419, 0.9733, 0.9278], ["La", 0.934, 0.8257, 0.9287], ["O", 0.7029, 0.3537, 0.6418], ["O", 0.0233, 0.0029, 0.6408], ["Al", 0.8783, 0.2195, 0.8751], ["O", 0.5221, 0.5193, 0.6424], ["O", 0.931, 0.9819, 0.8156], ["O", 0.72, 0.9238, 0.7415], ["Al", 0.8885, 0.522, 0.8777], ["Al", 0.1678, 0.6777, 0.6635], ["Al", 0.1338, 0.3086, 0.836], ["O", 0.5672, 0.6579, 0.6991], ["La", 0.2965, 0.4654, 0.7053], ["Al", 0.9656, 0.5076, 0.7749], ["Al", 0.3161, 0.8552, 0.7284], ["O", 0.9951, 0.9996, 0.9628], ["O", 0.3183, 0.4684, 0.7583], ["O", 0.3611, 0.1773, 0.9642], ["La", 0.5644, 0.8875, 0.6839], ["O", 0.1582, 0.8658, 0.7345], ["O", 0.3143, 0.6926, 0.7328], ["O", 0.6663, 0.8404, 0.965], ["O", 0.9819, 0.2598, 0.9075], ["O", 0.1701, 0.2259, 0.8043], ["Al", 0.9953, 0.4394, 0.7111], ["O", 0.6914, 0.739, 0.8997], ["O", 0.1464, 0.5856, 0.7872], ["O", 0.5805, 0.4381, 0.7415], ["O", 0.6831, 0.7955, 0.8427], ["O", 0.5175, 0.002, 0.965], ["O", 0.6719, 0.3414, 0.9645], ["O", 0.2398, 0.4913, 0.8433], ["Al", 0.7689, 0.9709, 0.8283], ["O", 0.8445, 0.3854, 0.6884], ["O", 0.8062, 0.3344, 0.8733], ["O", 0.9695, 0.5526, 0.7372], ["O", 0.8082, 0.156, 0.6434], ["O", 0.8562, 0.3167, 0.7738], ["O", 0.3509, 0.1539, 0.7408], ["Al", 0.8489, 0.8896, 0.7246], ["O", 0.4785, 0.0051, 0.6415], ["La", 0.4, 0.3238, 0.7781], ["Al", 0.1899, 0.0678, 0.7203], ["Al", 0.5849, 0.9103, 0.7688], ["O", 0.6602, 0.4749, 0.9214], ["O", 0.429, 0.2144, 0.9129], ["O", 0.9363, 0.5892, 0.9133], ["La", 0.2419, 0.7352, 0.8311], ["O", 0.1446, 0.9786, 0.9066], ["O", 0.8336, 0.7204, 0.7354], ["La", 0.2115, 0.2146, 0.9106], ["La", 0.4725, 0.6518, 0.9345], ["O", 0.4272, 0.744, 0.873], ["O", 0.2219, 0.2273, 0.6973], ["Al", 0.3271, 0.5535, 0.8768], ["O", 0.4885, 0.9708, 0.7451], ["O", 0.0288, 0.6325, 0.853], ["O", 0.8599, 0.5458, 0.7983], ["Al", 0.3165, 0.9845, 0.6605], ["La", 0.8798, 0.7305, 0.8269], ["Al", 0.7333, 0.2352, 0.6657], ["Al", 0.5175, 0.331, 0.9439], ["O", 0.1449, 0.9165, 0.8261], ["O", 0.3223, 0.8604, 0.6876], ["O", 0.1684, 0.8337, 0.64], ["O", 0.1505, 0.1798, 0.8588], ["O", 0.7127, 0.5429, 0.6848], ["O", 0.8417, 0.6867, 0.6407], ["Al", 0.6682, 0.9958, 0.9484], ["O", 0.1659, 0.9892, 0.6823], ["O", 0.0013, 0.698, 0.6843], ["O", 0.2245, 0.511, 0.9103], ["O", 0.1421, 0.5431, 0.6886], ["O", 0.656, 0.8095, 0.6427], ["O", 0.489, 0.4703, 0.9638], ["Al", 0.3075, 0.6209, 0.7679], ["O", 0.5989, 0.9245, 0.914], ["O", 0.5545, 0.2406, 0.7907], ["O", 0.7473, 0.0374, 0.864], ["Al", 0.1788, 0.1601, 0.6612], ["O", 0.0003, 0.5441, 0.6408], ["Al", 0.6303, 0.5529, 0.8896], ["O", 0.7455, 0.5484, 0.8626], ["Al", 0.8471, 0.5281, 0.6646], ["O", 0.4466, 0.7618, 0.7881], ["O", 0.7055, 0.0277, 0.7973], ["O", 0.8151, 0.148, 0.9636], ["Al", 0.0728, 0.4035, 0.9346], ["O", 0.1752, 0.3067, 0.6429], ["Al", 0.1141, 0.0618, 0.8276], ["La", 0.6097, 0.2306, 0.7396], ["O", 0.9515, 0.257, 0.8371], ["O", 0.441, 0.4849, 0.8879], ["Al", 0.9887, 0.8501, 0.6655], ["O", 0.8381, 0.6452, 0.9655], ["O", 0.0194, 0.0251, 0.7362], ["O", 0.324, 0.1453, 0.6415], ["O", 0.0357, 0.3214, 0.7282], ["Al", 0.9931, 0.717, 0.7241], ["Al", 0.6276, 0.8482, 0.8785], ["Al", 0.8202, 0.4968, 0.9435], ["O", 0.6206, 0.1194, 0.6926], ["Al", 0.6642, 0.6611, 0.6637], ["O", 0.8463, 0.8538, 0.6861], ["Al", 0.6654, 0.5832, 0.7189], ["La", 0.7399, 0.2954, 0.8199], ["O", 0.1624, 0.8437, 0.9623], ["La", 0.9618, 0.17, 0.7684], ["O", 0.157, 0.3414, 0.9608], ["O", 0.9757, 0.4693, 0.9606], ["O", 0.3163, 0.6802, 0.6428], ["O", 0.329, 0.6801, 0.9648]]}, "definitions": "The barrier for holes is the channel's valence edge less the insulator's, and that for electrons is the insulator's conduction edge less the channel's. By our own rule, the glass's valence edge passes over one filled level for every 20 anions, which in oxides usually puts it 0.2 to 0.7 eV under the highest, and with nitrogen can put it further. Its conduction edge passes over up to as many empty levels that are spread over fewer than ten atoms.", "run_times": ["r²SCAN and HSE06 on the channel's crystal (8 atoms): 8 s on 16 vCPUs (Intel Xeon).", "melt, quench and vibrations of the glass with PET-MAD, 6 runs (110 atoms): 1,191 to 2,491 s each on 4 vCPUs (AMD EPYC, Intel Xeon).", "r²SCAN relaxation of the glass in the DFT code, 6 runs (110 atoms): 117 to 290 s each on 16 vCPUs (AMD EPYC).", "levels of the glass in the DFT code, once with HSE06 and twice with dielectric-dependent PBE0, 6 runs (110 atoms): 220 to 383 s each on 16 vCPUs (AMD EPYC, Intel Xeon).", "melt and quench of the insulator on the channel with PET-MAD, 10 runs (280 atoms): 1,206 to 1,524 s each on 16 vCPUs (AMD EPYC, Intel Xeon).", "r²SCAN relaxation of the stack in the DFT code, 10 runs (376 atoms): 154 to 512 s each on 16 vCPUs (AMD EPYC, Intel Xeon)."]}